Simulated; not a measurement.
{"formula": "NaGaHfBr6", "space_group": "P-31c", "property": "refractive index and optical absorption", "method": {"name": "r²SCAN+rVV10 by independent particles, moved to HSE06's gap, without excitons, local fields, phonons or spin–orbit coupling", "program": "dft", "known_error": "In our tests on 54 crystals with direct gaps over 1.2 eV, it missed the refractive index measured below the gap by 3% on average, while Abbe numbers were about a quarter too high, and absorption near the edge was often only half the measured."}, "notes": ["The onsets share the error of HSE06's gap. In our tests on 31 oxides and halides of Zn, Cd, Ga, In, Ge, Sn or Sb, HSE06's gap was nearly always narrower than the measured one, by 0.55 eV on average.", "The remaining notes are on the crystal's structure and ground state.", "The gap of a halide in r²SCAN+rVV10 is typically 25 to 35% too narrow, by our tests."], "caution": "Some of these results are doubtful; see the notes after them.", "structure": {"cell": {"a": 7.153, "c": 12.713}, "sites": [["Na", "2c", "1/3", "2/3", 0.25], ["Ga", "2b", 0, 0, 0], ["Hf", "2d", "2/3", "1/3", 0.25], ["Br", "12i", 0.0305, 0.3752, 0.6302]], "relaxed_in": "r²SCAN+rVV10", "starting_structure": "a calculated one from the Alexandria database"}, "values": {"refractive_index_at_long_wavelengths": 2.04, "electronic_permittivity": 4.17, "refractive_index_at_589_nm": 2.15, "refractive_index_at_589_nm_by_polarisation": {"across c": 2.15, "along c": 2.16}, "birefringence_at_long_wavelengths": 0.007, "birefringence_at_589_nm": 0.014, "abbe_number": 12, "onset_of_direct_absorption_at_1_per_μm_eV": 3.25, "onset_above_band_gap_eV": 0.39, "onset_of_direct_absorption_at_10_per_μm_eV": 3.49, "direct_absorption_at_589_nm_per_μm": 0, "efficiency_of_an_ideal_solar_cell_0.5_μm_thick_by_direct_absorption_percent": 2.3}, "ground_state": {"method": "r²SCAN+rVV10", "program": "dft", "energy_above_hull_meV_per_atom": 46, "magnetic_order": "none"}, "notes_on_the_results": {"notes": ["Every transition is moved up by 0.59 eV, which makes the least direct gap 3.17 eV, as in HSE06. The band gap in HSE06 is 2.86 eV, and without phonons nothing is absorbed between the two.", "The transition across r²SCAN+rVV10's least direct gap, at Γ, is weak: its Kane energy 2|p|²/m is 0.71 eV, as a mean over polarisations (1.1 across c and 0.00 along c). That is summed over the 2 transitions within about 0.03 eV of the lowest. The first transition at that point whose mean Kane energy is 1 eV or more lies 1.48 eV higher.", "Some polarisation reaches 1 per μm at 3.21 eV, and at 3.36 eV all of them do, a spread of 0.15 eV. By axis, it is first reached at 3.21 eV across c and 3.36 eV along c.", "Up to 10 eV, the mean ε₂, smoothed by 0.1 eV, has peaks of 3.8 at 3.7 eV, 6.3 at 5.2 eV and 3.9 at 6.7 eV.", "Sunlight (AM1.5G) offers 2.7 mA/cm² above the band gap of 2.86 eV, of which a film 500 nm thick on a mirror, with no reflection at its front, absorbs 1.0 by direct transitions. With only the radiative loss of a perfect absorber with that gap, a film's efficiency would be 2.3%. With so indirect a gap a real film also absorbs with a phonon's help, as silicon does, and could be far more efficient.", "Spin–orbit coupling, which is left out, narrows the least direct gap by 0.06 eV, and may move the onsets by as much."]}, "run_times": {"this_property": ["HSE06 single point with band energies (18 atoms, 32 k-points, bands at 1 k-point): 37 s on 32 vCPUs (Intel Xeon).", "r²SCAN+rVV10 single point with independent-particle optics (18 atoms, 48 k-points, 198 bands, k·p interpolation between the k-points): 3.0 min on 4 vCPUs (Intel Xeon).", "r²SCAN+rVV10 single point with independent-particle optics (18 atoms, 48 k-points, 1 k-point for the optics, 51 empty bands): 75 s on 4 vCPUs (Intel Xeon).", "Together these used 37 vCPU-minutes."]}}